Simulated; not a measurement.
{"formula": "CeIr2Si2", "space_group": "I4/mmm", "property": "magnetic ground state among collinear orders", "method": {"name": "r²SCAN", "program": "dft", "known_error": "On compounds of Ce, Yb and the actinides in our tests, it told rightly whether a magnet has a net moment or is an antiferromagnet in 29 of 41, and gave moments to 30 of 43 that have no magnetic order."}, "notes": ["The moments are spins alone, and a site's is that within a sphere whose radius is about 0.4 of its atom's shortest bond.", "The values with spin–orbit coupling rest on a further run, with no atom moved and the spins started along c. All the others leave it out. A small change in Ce's spin doesn't show that the coupling matters little.", "r²SCAN leaves the 4f electron of trivalent Ce at the Fermi level, which can make an insulator a metal. A partly filled 4f shell has several states in r²SCAN, and a calculation can end in one that is up to 0.1 eV per atom above the lowest.", "r²SCAN can give a metal moments that are too large, or that the real one lacks, and can choose the wrong order.", "The moment on Ce is the spin alone, without the orbital moment, which opposes the spin and is usually larger."], "caution": "Some of these results are doubtful; see the notes after them.", "values": {"magnetic_order": "antiferromagnetic", "kind_of_order_is_decided_in_this_method": true, "net_moment_μB_per_formula_unit": 0.0, "site_moments_μB": {"Ce": [0.76, -0.76]}, "with_spin_orbit": {"sizes_of_spin_moments_μB": {"Ce": 0.71}}, "without_it_on_the_same_k_points": {"sizes_of_spin_moments_μB": {"Ce": 0.76}}, "list_of_orders": [{"order": "spins opposed in half of the Ce–Ce pairs at 4.09 Å and half at 5.82 Å", "energy_meV_per_magnetic_atom": -13.1}, {"order": "the ground state's order (spins opposed in 3/4 of the Ce–Ce pairs at 4.09 Å and half at 5.82 Å)", "energy_meV_per_magnetic_atom": -11.8}, {"order": "spins opposed in all of the Ce–Ce pairs at 4.09 Å and half at 5.82 Å", "energy_meV_per_magnetic_atom": -10.9}, {"order": "spins opposed in half of the Ce–Ce pairs at 4.09 Å and 3/4 at 5.82 Å", "energy_meV_per_magnetic_atom": -8.2}, {"order": "parallel spins", "energy_meV_per_magnetic_atom": 0}]}, "structure": {"cell": {"a": 4.098, "c": 10.125}, "sites": [["Ce", "2a", 0, 0, 0], ["Ir", "4d", 0, 0.5, 0.25], ["Si", "4e", 0, 0, 0.3753]], "relaxed_in": "r²SCAN", "starting_structure": "a measured one from the Crystallography Open Database"}, "ground_state": {"method": "r²SCAN", "program": "dft", "energy_above_hull_meV_per_atom": 0}, "notes_on_the_results": {"notes": ["By their coarse meshes of k-points, the list's energies can be several meV off.", "Spins are opposed in 3/4 of the Ce–Ce pairs at 4.10 Å and in half at 5.79 Å.", "This is the lowest state found from seven collinear starts. The list's distances and energies, per Ce, are from rougher runs with fewer k-points, on the structure relaxed from parallel spins. With the two compared states relaxed and with the full k-points, this state lies 12.0 meV per Ce below parallel spins. The order that is lowest in the list ends 0.2 meV per Ce above this one. The list leaves out further states, from −6.8 up."]}}